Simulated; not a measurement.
{"formula": "Ti4Co3", "space_group": "R-3", "property": "electric field gradients and quadrupole couplings", "method": {"name": "r²SCAN", "program": "dft", "known_error": "In our tests on 74 crystals, none a known magnet or with a U, 83 quadrupole couplings lay typically 10% from the measured ones, but small ones can be far off, and in four salts with nearly degenerate d orbitals Fe's Mössbauer splittings were mostly 1.6 to 3 times too large."}, "notes": ["The gradients are for atoms at rest. Vzz is the tensor's principal value of largest size. A coupling is the size of eQVzz/h, for the isotope's tabulated quadrupole moment Q (Stone, IAEA, INDC(NDS)-0833, 2021). A site's number counts its element's sites in the structure's order.", "The gradients are those of the magnetic state, whose order, uneven filling of the orbitals or slight distortion can give a site a gradient or an asymmetry that the structure's symmetry forbids. Where it makes a site's atoms differ, the largest is given. An NQR line leaves out the hyperfine field of that order, which would split it.", "The remaining notes are on the crystal's structure and ground state.", "r²SCAN puts the magnetic metals Cr, Fe and Co too low in energy beside many of their compounds, so one that has been made can seem unstable, most of all where that element is among its competing phases.", "r²SCAN can give a metal moments that are too large, or that the real one lacks, and can choose the wrong order."], "caution": "Some of these results are doubtful; see the notes after them.", "values": {"sites": {"Ti1": {"Vzz_1e21_V_per_m2": 0.57, "asymmetry": 0.0, "isotope": "49Ti", "quadrupole_coupling_size_MHz": 3.41, "highest_NQR_line_MHz": 0.731}, "Ti2": {"Vzz_1e21_V_per_m2": 2.11, "asymmetry": 0.0, "isotope": "49Ti", "quadrupole_coupling_size_MHz": 12.6, "highest_NQR_line_MHz": 2.7}, "Ti3": {"Vzz_1e21_V_per_m2": 0.79, "asymmetry": 0.06, "isotope": "49Ti", "quadrupole_coupling_size_MHz": 4.75, "highest_NQR_line_MHz": 1.02}, "Co": {"Vzz_1e21_V_per_m2": -1.83, "asymmetry": 0.26, "Vzz_axis": "at 48° to its shortest bond (to Ti)", "isotope": "59Co", "quadrupole_coupling_size_MHz": 18.6, "highest_NQR_line_MHz": 3.96}}}, "structure": {"cell": {"a": 11.321, "c": 5.245}, "sites": [["Ti", "3a", 0, 0, 0], ["Ti", "3b", 0, 0, 0.5], ["Ti", "18f", 0.0491, 0.244, 0.1694], ["Co", "18f", 0.0483, 0.2381, 0.6712]], "relaxed_in": "r²SCAN", "starting_structure": "a calculated one from the Alexandria database"}, "ground_state": {"method": "r²SCAN", "program": "dft", "energy_above_hull_meV_per_atom": 61, "magnetic_order": "ferrimagnetic"}, "notes_on_the_results": {"notes": ["By Löwdin's projections, Co's d orbitals hold 7.79 electrons, and dxy + dx²−y² − (dxz + dyz)/2 − dz² is −0.01, with z along the axis of Vzz. These counts move charge from anions to cations, so they compare only between sites with like neighbours, and to about 0.03 electron. A positive imbalance makes Vzz more positive, but uneven p orbitals, which aren't counted, often outweigh it.", "At Ti1, Ti2 and Ti3, a coarser mesh of k-points may change the gradient by up to a quarter, or by 0.04 × 10²¹ V/m² where it is small."]}, "run_times": {"this_property": ["r²SCAN single point with electric field gradients, 2 runs (14 atoms, spin-polarised): 50 s (490 k-points) and 1.9 min (1,080 k-points) on 16 vCPUs (AMD EPYC).", "r²SCAN single point (14 atoms, 490 k-points, spin-polarised): 57 s on 16 vCPUs (AMD EPYC).", "Together these used 58 vCPU-minutes."]}}